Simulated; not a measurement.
{"formula": "CaH2P2O7", "space_group": "C2/c", "property": "point defect", "of": {"defect": "Cl on O's site", "site": ["O", "8f", 0.1949, 0.1728, 0.174]}, "method": {"name": "HSE06 supercell at one k-point, with the atoms held where r²SCAN left them after a search in PBEsol, and corrected for its size", "program": "VASP 6.6.1, with our DFT code for the band gap and the permittivities, and pydefect 0.10.1 for the correction"}, "notes": ["Only the nearest neighbours are listed, so longer bonds may be left out.", "The remaining notes are on the crystal's structure and ground state.", "The gap in r²SCAN is typically 20 to 30% too narrow, by our tests."], "caution": "Some of these results are doubtful; see the notes after them.", "values": {"host_band_gap_eV": 7.7, "stable_charges": [1, -1], "transition_levels": [{"charges": "+1/-1", "above_valence_band_eV": 4.45, "below_conduction_band_eV": 3.25}]}, "structure": {"cell": {"a": 7.355, "b": 8.094, "c": 9.81, "beta": 100.97}, "sites": [["Ca", "4a", 0, 0, 0], ["H", "8f", 0.2138, 0.293, 0.1509], ["P", "8f", 0.1643, 0.3849, 0.6907], ["O", "4e", 0, 0.5252, 0.25], ["O", "8f", 0.0918, 0.24, 0.6049], ["O", "8f", 0.1949, 0.1728, 0.174], ["O", "8f", 0.2433, 0.0206, 0.8755]], "relaxed_in": "r²SCAN", "starting_structure": "a calculated one from the Materials Project"}, "ground_state": {"method": "r²SCAN", "program": "our DFT code", "energy_above_hull_meV_per_atom": 0, "magnetic_order": "none"}, "notes_on_the_results": {"notes": ["Charges from +1 to −1 were calculated, in a supercell of 96 atoms whose images lie 10.9 Å apart. There, at one mean-value k-point, away from Γ, VASP relaxed 13 defect structures with PBEsol, and then, with r²SCAN, the best at each charge that the defect held. A relaxation stops, often at its first step in the second functional, once it is predicted to gain under 4 meV more in the first or 8 meV in the second, and that gain is counted. One that runs out of steps may have up to 50 meV left. The size correction (after Kumagai and Oba) uses a static permittivity of 5.0 to 7.0 by axis. Of three sites it is on the one that is lowest at a charge of +1, by 0.17 and 0.80 eV in PBEsol. Its other charges were started only there, and on another site its levels may differ. Of the four sites that O has, only three were calculated.", "VASP then ran HSE06 on three of the defect's structures and on the perfect cell, with the atoms held. Those are the states that were stable in r²SCAN or might become so, and the hybrid hasn't tested any other charge. The valence-band top is the perfect cell's highest level, moved by r²SCAN's step from its k-point to the true top, and the gap of 7.7 eV is HSE06's by our DFT code.", "As the Fermi level rises through the gap, the defect's charge goes from +1 to −1. (+1/−1) lies 4.45 eV above the valence-band top and 3.25 eV below the conduction-band bottom. It takes more than one electron at once (negative U), and there the charge 0 lies 1.09 eV higher.", "Counting from the valence-band top, the study from r²SCAN's energies, in the same gap, has (+1/−1) at 4.32 eV.", "At a charge of +1, it has 1 H at 1.90 Å, 1 P at 2.07 Å and 1 Ca at 2.77 Å, where O had 1 H at 1.01 Å, 1 P at 1.59 Å and 1 Ca at 2.45 Å, and lies 0.3 Å off the site, and one H atom has moved 0.8 Å away from the defect's site. At a charge of −1, it has 2 H at 2.30 to 2.69 Å, 2 Ca at 2.61 to 2.88 Å, 1 O at 2.74 Å and 2 P at 2.86 to 3.05 Å, where O had 1 H at 1.01 Å, 1 P at 1.59 Å and 1 Ca at 2.45 Å, and lies 1.4 Å off the site, and one H atom has moved 1.6 Å off its site.", "At a charge of −1 at least one starting structure didn't settle, or rearranged the whole cell, and is left out.", "HSE06 often makes so wide a gap too narrow, by a few tenths of an eV or, in the widest, by over 2 eV, so levels may lie further from one edge or both than is given, and one just inside the true gap may be missed."], "on_the_method": {"known_error": "Twenty donors' levels were 0.13 eV from measured ones on average, but the eight deeper than 0.1 eV were 0.3 off and the worst 1.2."}}, "run_times": {"this_property": ["Our DFT code, r²SCAN single point (24 atoms, 30 k-points): 14 s on 4 vCPUs (AMD EPYC).", "Our DFT code, HSE06 single point with band energies (24 atoms, 18 k-points, bands at 1 k-point): 42 s on 16 vCPUs (AMD EPYC).", "Our DFT code, r²SCAN single point with band energies (24 atoms, 75 k-points, bands at 4 k-points): 4 s on 16 vCPUs (AMD EPYC).", "Our DFT code, r²SCAN DFPT Γ-point phonons, permittivity and Born charges with their ground state (24 atoms, 30 k-points, further k-points of its own for the field's response): 35 s on 16 vCPUs (AMD EPYC).", "pydefect, finite-size charge corrections, 14 runs: 2 to 3 s each on 4 vCPUs, summing to 30 s.", "Its runs, timed or not, include those on the perfect crystal, and the semilocal search for the defect's structures."]}}